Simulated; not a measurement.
{"formula": "C14H14O4", "space_group": "P-1", "property": "Bader charges", "method": {"name": "r²SCAN+rVV10, with Bader's analysis of the density", "program": "our DFT code", "known_error": "In our tests on over 100 crystals, our DFT code's and VASP's mean charges of an element differed by 0.01 e in the median, and by about 0.3 e at most, in perchlorates, where our DFT code's match a calculation with all the electrons."}, "notes": ["Sites are numbered by element in the order of the structure's list, and are given only where an element's atoms differ by 0.05 e or more.", "A Bader charge is not an oxidation state: in a salt it's usually smaller, and in an alloy it also counts how the atoms share the space.", "Our own script averages the atoms' charges, and gives any maximum of the density on a bond between two like atoms of a non-metal or metalloid to those atoms.", "The remaining notes are on the crystal's structure and ground state.", "In a crystal of molecules, the gap in r²SCAN+rVV10 was typically 35 to 45% narrower than by G₀W₀ in our tests."], "structure": {"cell": {"a": 7.919, "b": 8.597, "c": 8.665, "alpha": 86.04, "beta": 70.84, "gamma": 80.84}, "sites": [["C", "2i", 0.0144, 0.4974, 0.2347], ["C", "2i", 0.022, 0.7824, 0.6907], ["C", "2i", 0.0526, 0.0469, 0.2769], ["C", "2i", 0.0751, 0.3372, 0.2023], ["C", "2i", 0.1041, 0.6105, 0.132], ["C", "2i", 0.1218, 0.8847, 0.7591], ["C", "2i", 0.2036, 0.3081, 0.5995], ["C", "2i", 0.2188, 0.0114, 0.1392], ["C", "2i", 0.2258, 0.2909, 0.0659], ["C", "2i", 0.2541, 0.5655, 0.9957], ["C", "2i", 0.2908, 0.9254, 0.6441], ["C", "2i", 0.2943, 0.1255, 0.0383], ["C", "2i", 0.3142, 0.4073, 0.9612], ["C", "2i", 0.466, 0.5329, 0.2882], ["H", "2i", 0.0319, 0.967, 0.3813], ["H", "2i", 0.0564, 0.7346, 0.1541], ["H", "2i", 0.0954, 0.7495, 0.5653], ["H", "2i", 0.1045, 0.2491, 0.5724], ["H", "2i", 0.114, 0.8674, 0.8858], ["H", "2i", 0.2409, 0.2479, 0.7016], ["H", "2i", 0.2834, 0.8898, 0.1228], ["H", "2i", 0.3233, 0.3051, 0.4918], ["H", "2i", 0.3225, 0.6556, 0.9178], ["H", "2i", 0.362, 0.5989, 0.3866], ["H", "2i", 0.415, 0.0949, 0.9359], ["H", "2i", 0.404, 0.4538, 0.2365], ["H", "2i", 0.4315, 0.5353, 0.6649], ["H", "2i", 0.4732, 0.033, 0.3744], ["O", "2i", 0.137, 0.4695, 0.6334], ["O", "2i", 0.309, 0.958, 0.4987], ["O", "2i", 0.4207, 0.9237, 0.7083], ["O", "2i", 0.4563, 0.3531, 0.8294]], "relaxed_in": "r²SCAN+rVV10", "starting_structure": "a measured one from the Crystallography Open Database"}, "values": {"mean_charges_e": {"C": 0.24, "H": 0.1, "O": -1.21}, "charges_of_unlike_sites_e": {"C1": 0.51, "C2": -0.02, "C3": -0.03, "C4": 0.02, "C5": -0.02, "C6": -0.06, "C7": 0.47, "C8": -0.04, "C9": 0.0, "C10": -0.01, "C11": 1.63, "C12": -0.03, "C13": 0.51, "C14": 0.46, "H1": 0.07, "H2": 0.05, "H3": 0.07, "H4": 0.03, "H5": 0.08, "H6": 0.05, "H7": 0.07, "H8": 0.05, "H9": 0.06, "H10": 0.05, "H11": 0.09, "H12": 0.05, "H13": 0.04, "H14": 0.66, "O1": -1.17, "O2": -1.26, "O3": -1.23, "O4": -1.16}, "mean_basin_volumes_Å3": {"C": 9.2, "H": 5.8, "O": 15.7}}, "ground_state": {"method": "r²SCAN+rVV10", "program": "our DFT code", "energy_above_hull_meV_per_atom": 222, "magnetic_order": "none"}, "notes_on_the_results": {"notes": ["The remaining notes are on the crystal's structure and ground state.", "Its volume ends 5% smaller than in the measured structure from which it began. The calculation leaves out thermal and zero-point expansion."]}, "run_times": {"this_property": ["Our DFT code, r²SCAN+rVV10 single point with Bader charges (64 atoms, 80 k-points): 35 s on 16 vCPUs (AMD EPYC)."]}}